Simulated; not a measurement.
{"formula": "Ba2Ga7Ge", "space_group": "P-4m2", "property": "orbital make-up of the electronic states", "method": {"name": "r²SCAN, with Löwdin's projections of the states", "program": "our DFT code", "known_error": "In our tests on 61 crystals, our DFT code and VASP agreed within 0.05 eV on a centre and 1 point on a share nine times in ten, but another choice of orbitals often changes a share by 10 to 60% of itself, and typically moves a centre by 0.1 eV, or by 0.3 for an early metal's d and 0.7 for a metal's p."}, "notes": ["Our DFT code projects the states on free atoms' orbitals, made orthogonal by Löwdin's method, and our own script averages over energy, so counts and shares are approximate.", "A shell's centre is the mean energy of the middle 80% of its filled states, over all its element's atoms, and its marks are the means around their 10% and 90% points. Its count includes its share of the bonds, so a formally empty shell has one too.", "Energies are from the Fermi level, and states are counted down to −17 eV. A shell may have gaps between its marks, so its centre is a mean and needn't be a level. Weight in a distant band can pull a mark far out, and the centre too.", "Densities of states are of both spins, and are converged to about 5%, except beside narrow peaks and in dips. Those at the Fermi level are averaged over about 0.1 eV, so beside a steep edge they take in its tail.", "The rest of the states lies in shells that aren't named, such as most elements' outer s, or in no orbital, as between the atoms. Most metals' empty p shells aren't projected on, so their neighbours' counts and shares take in part of that weight.", "The empty d shell of Ba is projected on for the shares, and not for the counts.", "The d shell of Ba is wide enough to take in part of the neighbours' states, so its weight at the Fermi level can be too high.", "These states are calculated without spin–orbit coupling, which would split Ba 5p."], "values": {"filled_shells": {"Ba 5p": {"electrons_per_atom": 5.9, "centre_eV": -13.85, "lower_mark_eV": -14.0, "upper_mark_eV": -12.5}, "Ga 4s": {"electrons_per_atom": 1.1, "centre_eV": -6.45, "lower_mark_eV": -9.7, "upper_mark_eV": -2.5}, "Ga 4p": {"electrons_per_atom": 2.3, "centre_eV": -3.36, "lower_mark_eV": -9.2, "upper_mark_eV": -0.8}, "Ge 4s": {"electrons_per_atom": 1.5, "centre_eV": -8.21, "lower_mark_eV": -10.8, "upper_mark_eV": -2.6}, "Ge 4p": {"electrons_per_atom": 2.8, "centre_eV": -3.31, "lower_mark_eV": -8.1, "upper_mark_eV": -0.9}}, "states_at_the_fermi_level_per_eV_per_atom": 0.24, "mean_states_per_eV_per_atom_in_ranges_from_the_fermi_level": {"−1.5 to 0 eV": 0.35, "−0.3 to 0 eV": 0.25, "0 to 0.3 eV": 0.25, "0 to 1.5 eV": 0.38}, "shares_at_the_fermi_level_percent": {"Ga 4p": 59, "Ba 5d": 14, "Ga 4s": 11, "Ge 4p": 10, "Ge 4s": 3, "the rest": 4}, "states_at_the_fermi_level_per_eV_per_atom_of_its_element": {"Ba 5d": 0.16, "Ga 4s": 0.038, "Ga 4p": 0.2, "Ge 4s": 0.073, "Ge 4p": 0.23}}, "structure": {"cell": {"a": 4.61, "c": 10.599}, "sites": [["Ba", "2g", 0, 0.5, 0.2505], ["Ga", "1a", 0, 0, 0], ["Ga", "1b", 0.5, 0.5, 0], ["Ga", "1c", 0.5, 0.5, 0.5], ["Ga", "2g", 0, 0.5, 0.6267], ["Ga", "2g", 0, 0.5, 0.8723], ["Ge", "1d", 0, 0, 0.5]], "relaxed_in": "r²SCAN", "starting_structure": "a calculated one from the Alexandria database"}, "ground_state": {"method": "r²SCAN", "program": "our DFT code", "energy_above_hull_meV_per_atom": 21, "magnetic_order": "none"}, "notes_on_the_results": {"notes": ["Within 1.5 eV of the Fermi level the density of states, per eV and atom and averaged over about 0.1 eV, is highest (0.59) at +1.20 eV. Within 1.5 eV of the Fermi level it is lowest (0.23) at −0.10 eV."]}, "run_times": {"this_property": ["Our DFT code, r²SCAN single point with density of states, 2 runs (10 atoms, 256 k-points, 1,372-point k-mesh for the density of states): 36 to 38 s each on 16 vCPUs (AMD EPYC).", "Of these, the runs added for the analysis of the shells (methods run: r²SCAN) used 9.6 vCPU-minutes.", "Of these, the runs added for the analysis of the Fermi level (methods run: r²SCAN) used 10 vCPU-minutes.", "A calculation may also rest on runs that weren't added for it."]}}